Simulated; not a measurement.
{"formula": "PdZnInGa", "space_group": "I4mm", "property": "orbital make-up of the electronic states", "method": {"name": "r²SCAN, with Löwdin's projections of the states", "program": "our DFT code", "known_error": "In our tests on 61 crystals, our DFT code and VASP agreed within 0.05 eV on a centre and 1 point on a share nine times in ten, but another choice of orbitals often changes a share by 10 to 60% of itself, and typically moves a centre by 0.1 eV, or by 0.3 for an early metal's d and 0.7 for a metal's p."}, "notes": ["Our DFT code projects the states on free atoms' orbitals, made orthogonal by Löwdin's method, and our own script averages over energy, so counts and shares are approximate.", "A shell's centre is the mean energy of the middle 80% of its filled states, over all its element's atoms, and its marks are the means around their 10% and 90% points. Its count includes its share of the bonds, so a formally empty shell has one too.", "In our tests against measurement (in arXiv:1505.05245 and arXiv:2007.11150), r²SCAN put the d states of Zn and Cd 1.6 to 3.2 eV too high.", "Energies are from the Fermi level, and states are counted down to −12 eV, or −17 for Zn 3d, In 5s, In 5p, Ga 4s and Ga 4p. A shell may have gaps between its marks, so its centre is a mean and needn't be a level. Weight in a distant band can pull a mark far out, and the centre too.", "Densities of states are of both spins, and are converged to about 5%, except beside narrow peaks and in dips. Those at the Fermi level are averaged over about 0.1 eV, so beside a steep edge they take in its tail.", "The rest of the states lies in shells that aren't named, such as most elements' outer s, or in no orbital, as between the atoms. Most metals' empty p shells aren't projected on, so their neighbours' counts and shares take in part of that weight.", "These states are calculated without spin–orbit coupling, which would split In 5p."], "structure": {"cell": {"a": 3.086, "c": 15.169}, "sites": [["Pd", "2a", 0, 0, 0], ["Zn", "2a", 0, 0, 0.3995], ["In", "2a", 0, 0, 0.7712], ["Ga", "2a", 0, 0, 0.593]], "relaxed_in": "r²SCAN", "starting_structure": "a calculated one from the Alexandria database"}, "values": {"filled_shells": {"Pd 4d": {"electrons_per_atom": 9.4, "centre_eV": -3.53, "lower_mark_eV": -5.5, "upper_mark_eV": -2.0}, "Zn 3d": {"electrons_per_atom": 10.0, "centre_eV": -7.74, "lower_mark_eV": -8.0, "upper_mark_eV": -7.3}, "In 5s": {"electrons_per_atom": 1.2, "centre_eV": -5.59, "lower_mark_eV": -9.2, "upper_mark_eV": -1.6}, "In 5p": {"electrons_per_atom": 2.3, "centre_eV": -3.63, "lower_mark_eV": -8.2, "upper_mark_eV": -0.7}, "Ga 4s": {"electrons_per_atom": 1.2, "centre_eV": -6.47, "lower_mark_eV": -9.2, "upper_mark_eV": -1.5}, "Ga 4p": {"electrons_per_atom": 2.1, "centre_eV": -3.52, "lower_mark_eV": -7.8, "upper_mark_eV": -0.5}}, "states_at_the_fermi_level_per_eV_per_atom": 0.37, "mean_states_per_eV_per_atom_in_ranges_from_the_fermi_level": {"−1.5 to 0 eV": 0.38, "−0.3 to 0 eV": 0.37, "0 to 0.3 eV": 0.32, "0 to 1.5 eV": 0.29}, "shares_at_the_fermi_level_percent": {"Ga 4p": 31, "In 5p": 26, "Pd 4d": 14, "Ga 4s": 6, "In 5s": 5, "Zn 3d": 1, "the rest": 17}, "states_at_the_fermi_level_per_eV_per_atom_of_its_element": {"Pd 4d": 0.21, "Zn 3d": 0.011, "In 5s": 0.074, "In 5p": 0.38, "Ga 4s": 0.094, "Ga 4p": 0.45}}, "ground_state": {"method": "r²SCAN", "program": "our DFT code", "energy_above_hull_meV_per_atom": 109, "magnetic_order": "none"}, "notes_on_the_results": {"notes": ["Within 1.5 eV of the Fermi level the density of states, per eV and atom and averaged over about 0.1 eV, is highest (0.45) at −0.90 eV. Within 1.5 eV of the Fermi level it is lowest (0.26) at +0.85 eV.", "The remaining notes are on the crystal's structure and ground state.", "The crystal's relaxation began in space group Cm with 4 atoms in the primitive cell, and ended within 0.03 Å of the higher symmetry of space group I4mm."]}, "run_times": {"this_property": ["Our DFT code, r²SCAN single point with density of states (4 atoms, 720 k-points, 4,356-point k-mesh for the density of states): 50 s on 16 vCPUs (Intel Xeon)."]}}